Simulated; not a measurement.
{"formula": "Co2(TeO3)F2", "space_group": "Pnma", "property": "altermagnetism and spin splitting", "method": {"name": "r²SCAN+U (U = 2.3 eV on Co)", "program": "dft", "known_error": "Its classing of a given order agreed with a second analysis for all 137 antiferromagnets in our tests, and r²SCAN overstated the largest splitting by 40% in the one metal that we set against photoemission (Yang et al., arXiv:2405.12575)."}, "notes": ["These values belong to the calculated collinear order, which may well not be the real one, and another order would have others.", "A mean splitting is over a k-mesh with points where symmetry allows no splitting, which in our tests made it typically 5% too low, and can hide most of a small one.", "The search can miss an order that alternates from cell to cell, which would be no altermagnet. In our tests on 166 altermagnets that such a search had put below all other sorts of order, a missed one cut that lead by over 25% in a quarter of them, and lay below the altermagnet in two.", "The remaining notes are on the crystal's structure and ground state.", "In our tests on oxides, the gap in r²SCAN with a U missed measured ones by 0.5 eV on average, and was about as often too wide as too narrow.", "r²SCAN+U can choose the wrong magnetic order, or give one to a crystal that really has none."], "values": {"is_altermagnet": true, "largest_spin_moment_within_a_sphere_μB": 2.62, "wave_type": "d", "mean_splitting_in_the_top_1_eV_of_filled_states_eV": 0.014, "mean_splitting_in_the_bottom_1_eV_of_empty_states_eV": 0.012, "largest_splitting_in_those_filled_states_eV": 0.146, "is_clearly_below_other_sorts_of_order": false, "best_other_order_less_best_altermagnet_meV_per_magnetic_atom": 0.3}, "structure": {"cell": {"a": 7.444, "b": 10.227, "c": 5.291}, "sites": [["Co", "8d", 0.0866, 0.0666, 0.2422], ["Te", "4c", 0.3013, 0.25, 0.6817], ["O", "4c", 0.1467, 0.25, 0.3935], ["O", "8d", 0.0407, 0.6166, 0.0842], ["F", "8d", 0.1619, 0.5419, 0.5752]], "relaxed_in": "r²SCAN+U (U = 2.3 eV on Co)", "starting_structure": "a measured one from the Crystallography Open Database"}, "ground_state": {"method": "r²SCAN+U", "program": "dft", "energy_above_hull_meV_per_atom": 0, "magnetic_order": "antiferromagnetic"}, "notes_on_the_results": {"notes": ["In the calculated order, spins are parallel out to 3.31 Å, and opposed in all of the Co–Co pairs at 3.72 Å and in all at 3.75 Å. The real crystal's pattern can be another.", "It is an altermagnet, of d-wave type. No translation or inversion takes one spin's atoms to the other's, but a twofold screw rotation does. So the two spins' bands are split, with a sign that changes across two surfaces through Γ. Of the orders that were searched, the best that isn't an altermagnet lies within 0.5 meV per Co of it, which is too close to rank. That compares the best order of each sort on the structure and k-points of the search's rougher runs, and so leaves out what each gains by relaxing.", "The splittings leave out spin–orbit coupling, and are between each band and the same band of the other spin at its k-point. The largest splitting found in the top 1 eV of the filled states is 0.15 eV, between −0.73 and −0.58 eV from the valence top, at a point near k = (0, 0.25, 0.4). Bands are paired in order of energy, which understates a splitting where they cross. Here k is in the reciprocal axes of the conventional cell."]}}